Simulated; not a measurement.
{"formula": "NiRh2S4", "space_group": "Fd-3m", "property": "surface energy and work function", "of": {"face": "(1 1 1)", "termination": "half a plane of Rh, with Ni at 0.70 Å beneath it as cut"}, "method": {"name": "r²SCAN on a slab", "program": "dft", "known_error": "In our r²SCAN tests on four faces of Fe and Ni, work functions were 0.25 to 1.0 eV too low, and Fe's mean surface energy matched measurement; other magnets' are untested."}, "notes": ["Those differ slightly, which adds to the error of any difference between the runs, and can by itself fail a check.", "The surface stress is rough: in our test on one face of a metal, it went from 0.8 to 1.9 N/m with the mesh and the thickness.", "The moments are sizes, for each element's outermost atoms, however deep those lie. Each is within a sphere whose radius is about 0.4 of its atom's shortest bond, so a change in that bond at the face changes the value by that alone.", "The cut leaves half of one plane on each side, and a face that ends in a whole plane can have very different values.", "The cut breaks 7.4 Rh–S (2.37 Å) and 4.9 Ni–S (2.18 Å) bonds per nm², for the two new faces together.", "The slab is bare and stoichiometric. A learned potential (PET-OMat) chose its cut and starting positions, from which r²SCAN relaxed it. A reconstruction may have been missed, and no other thickness was tried.", "The remaining notes are on the crystal's structure and ground state.", "Without a U, r²SCAN can turn an insulating sulfide or selenide with moments into a metal, as r²SCAN did GaV₄S₈ in our tests, though most such metals had no gap in HSE06 either."], "caution": "Some of these results are doubtful; see the notes after them.", "values": {"surface_energy_J_per_m2": 1.0, "work_function_eV": 5.0, "tensile_surface_stress_averaged_over_directions_N_per_m": 0.2, "outer_atoms_move_out_from_slab_middle_A": {"Rh": -0.13}, "moment_within_spheres_of_topmost_atoms_μB": {"Ni": 0.42}, "their_moment_within_spheres_in_the_crystal_μB": {"Ni": 0.54}}, "structure": {"origin_choice": 2, "cell": {"a": 9.682}, "sites": [["Ni", "8a", 0.125, 0.125, 0.125], ["Rh", "16d", 0.5, 0.5, 0.5], ["S", "32e", 0.2554, 0.2554, 0.2554]], "relaxed_in": "r²SCAN", "starting_structure": "a calculated one from the Materials Project", "slab": {"atoms": 56, "thickness_A": 11.2, "surface_cell": {"a": 6.84, "b": 11.86, "gamma": 90.0}}}, "ground_state": {"method": "r²SCAN", "program": "dft", "energy_above_hull_meV_per_atom": 0, "magnetic_order": "antiferromagnetic"}, "notes_on_the_results": {"notes": ["The slab was started in the crystal's magnetic order, and no other was tried, but the spins of some Ni atoms near a face turned over.", "Another cut of this face gives 1.03 J/m², as the mean of its two sides.", "The remaining notes are on the crystal's structure and ground state.", "Only some starts reach its moments, and DFT often gives such a metal moments that the real one lacks, so this one's may not be real."]}, "run_times": {"this_property": ["The learned potential PET-OMat, first guess at the structure, which DFT may not use (28 atoms): 10 s on 4 vCPUs (AMD EPYC).", "The learned potential PET-OMat, screening and relaxations of candidate slabs, 3 runs (at most 96 atoms): from 2.2 min (1 face) to 6.4 min (5 faces) on 16 vCPUs, summing to 11 min.", "r²SCAN relaxation in a fixed cell, 2 runs (84 atoms, spin-polarised, cell with vacuum): 8.9 min (16 k-points, 6 steps) and 14 min (18 k-points, 7 steps) on 16 vCPUs (AMD EPYC).", "r²SCAN relaxation in a fixed cell (84 atoms, 16 k-points, spin-polarised, cell with vacuum, 7 steps): 9.0 min on 32 vCPUs (AMD EPYC).", "r²SCAN single point, 8 runs (spin-polarised): from 62 s (28 atoms, 64 k-points, cell with vacuum) to 15 min (84 atoms, 32 k-points, cell with vacuum) on 16 vCPUs (AMD EPYC), summing to 48 min.", "r²SCAN single point (84 atoms, 25 k-points, spin-polarised, cell with vacuum): 7.8 min on 32 vCPUs (AMD EPYC).", "r²SCAN relaxation in a fixed cell, with its SCF unconverged, 2 runs (spin-polarised, cell with vacuum): 5.4 min (28 atoms, 36 k-points) and 43 min (56 atoms, 24 k-points) on 16 vCPUs (AMD EPYC).", "r²SCAN relaxation in a fixed cell (28 atoms, 36 k-points, spin-polarised, cell with vacuum, 4 steps): 16 min on 16 vCPUs (AMD EPYC).", "r²SCAN relaxation in a fixed cell (56 atoms, 24 k-points, spin-polarised, cell with vacuum, 5 steps): 78 min on 32 vCPUs (AMD EPYC).", "Together these used 90 vCPU-hours.", "These runs were for 5 cuts of its faces together."]}}